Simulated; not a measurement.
{"formula": "BaZn(CO3)F2", "space_group": "P6_3/m", "property": "point defect", "of": {"defect": "N on O's site"}, "method": {"name": "HSE06 supercell at one k-point, with the atoms held where r²SCAN left them after a search in PBEsol, and corrected for its size", "program": "VASP 6.6.1, with our DFT code for the band gap and the permittivities, and pydefect 0.10.1 for the correction", "known_error": "Only two deep acceptors' levels were checked, which were 0.06 and 0.13 eV deeper than measured."}, "notes": ["Charges from +1 to −1 were calculated, in a supercell of 64 atoms whose images lie 9.7 Å apart. There, at one mean-value k-point, away from Γ, VASP relaxed nine defect structures with PBEsol, and then, with r²SCAN, the best at each charge that the defect held. A relaxation stops, often at its first step in the second functional, once it is predicted to gain under 4 meV more in the first or 8 meV in the second, and that gain is counted. One that runs out of steps may have up to 50 meV left. The size correction (after Kumagai and Oba) uses a static permittivity of 7.8 to 11.6 by axis.", "Only the nearest neighbours are listed, so longer bonds may be left out.", "The remaining notes are on the crystal's structure and ground state.", "The gap in r²SCAN is typically 20 to 30% too narrow, by our tests."], "caution": "Some of these results are doubtful; see the notes after them.", "structure": {"cell": {"a": 4.853, "c": 9.812}, "sites": [["Ba", "2b", 0, 0, 0], ["Zn", "2c", "1/3", "2/3", 0.25], ["C", "2d", "2/3", "1/3", 0.25], ["O", "6h", 0.3777, 0.1036, 0.25], ["F", "4f", "1/3", "2/3", 0.0456]], "relaxed_in": "r²SCAN", "starting_structure": "a measured one from the Crystallography Open Database"}, "values": {"host_band_gap_eV": 7.14, "stable_charges": null, "transition_levels": [{"charges": "+1/0", "above_valence_band_eV": null, "below_conduction_band_eV": null}, {"charges": "0/-1", "above_valence_band_eV": 2.72, "below_conduction_band_eV": 4.43}]}, "ground_state": {"method": "r²SCAN", "program": "our DFT code", "energy_above_hull_meV_per_atom": 0, "magnetic_order": "none"}, "notes_on_the_results": {"notes": ["VASP then ran HSE06 on three of the defect's structures and on the perfect cell, with the atoms held. Those are the states that were stable in r²SCAN or might become so, and the hybrid hasn't tested any other charge. The valence-band top is the perfect cell's highest level, moved by r²SCAN's step from its k-point to the true top, and the gap of 7.1 eV is HSE06's by our DFT code.", "The study in r²SCAN has these doubts. At a charge of +1, but for the move of the valence-band top to HSE06's, holes are bound hardly more deeply than in the perfect crystal, if at all, and may lie on the host. So that charge isn't counted. Whether a charge more positive than 0 is stable isn't known, since that turns on an energy that this method can't give. The hybrid ran only on its structures, so a level beside a charge of +1 isn't settled here either.", "As the Fermi level rises through the gap, the defect's charge seems to go from +1 to 0, then −1. (+1/0) isn't settled, and came out 0.05 eV above the valence-band top and 7.09 eV below the conduction-band bottom. (0/−1) lies 2.72 eV above the valence-band top and 4.43 eV below the conduction-band bottom.", "Counting from the valence-band top, the study from r²SCAN's energies, in the same gap, has (+1/0) at 0.64 eV; (0/−1) at 2.82 eV. Not all of that study's levels are settled.", "At a charge of −1, it has 1 C at 1.29 Å and 1 Zn at 1.95 Å, where O had 1 C at 1.28 Å and 1 Zn at 2.02 Å. At a charge of 0, with one unpaired electron and 66% of the atoms' spin on one N, it has 1 C at 1.30 Å and 1 Zn at 2.01 Å, where O had 1 C at 1.28 Å and 1 Zn at 2.02 Å. At a charge of +1, it has 1 C at 1.29 Å and 1 Zn at 2.06 Å, where O had 1 C at 1.28 Å and 1 Zn at 2.02 Å.", "At a charge of +1, HSE06 leaves a force of 1.2 eV/Å, net of any in the perfect cell, on an atom, so that state might gain up to some tenths of an eV by relaxing.", "HSE06 often makes so wide a gap too narrow, by a few tenths of an eV or, in the widest, by over 2 eV, so levels may lie further from one edge or both than is given, and one just inside the true gap may be missed."]}, "run_times": {"this_property": ["Our DFT code, r²SCAN single point (16 atoms, 75 k-points): 8 s on 4 vCPUs (AMD EPYC).", "Our DFT code, HSE06 single point with band energies (16 atoms, 32 k-points, bands at 1 k-point): 26 s on 16 vCPUs (AMD EPYC).", "Our DFT code, r²SCAN single point with band energies (16 atoms, 108 k-points, bands at 4 k-points): 12 s on 4 vCPUs (AMD EPYC).", "Our DFT code, r²SCAN DFPT Γ-point phonons, permittivity and Born charges with their ground state (16 atoms, 75 k-points, further k-points of its own for the field's response): 21 s on 16 vCPUs (AMD EPYC).", "pydefect, finite-size charge corrections, 10 runs: 2 to 3 s each on 4 vCPUs (AMD EPYC), summing to 27 s.", "Its runs, timed or not, include those on the perfect crystal, and the semilocal search for the defect's structures."]}}